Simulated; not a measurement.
{"material": "amorphous SiO₂/largely crystalline HfO₂ with an oxide layer of 50% Lu and 50% P", "family": "dipole layers between amorphous silica and largely crystalline hafnia", "design": {"dopant": "P", "codopant": "Lu", "share": 50}, "added_cations_1e14_per_cm2": {"Lu": 3.63, "P": 3.63}, "method": "Learned potentials made this structure. NEP89 quenched the two films, and PET-MAD relaxed them, and then, with every mass set to 25 u, melted the middle of the stack at 5000 K, held it at 3200 K for 4.5 ps, cooled it to 1400 K in 9 ps and then to 100 K, and relaxed it. r²SCAN at 500 eV (PAW, Γ point, dipole correction) then relaxed it for up to 12 steps, towards 0.12 eV/Å. Atoms tagged 0 stayed where the potentials put them, and those tagged 2 moved as one body. The undoped stacks' and crystalline oxides' values were calculated beforehand in the DFT code, with the same PAW files. A threshold shift is the vacuum step of a blank, which is the same stack with a layer of HfO₂, less this stack's. In trials with P alone, no chain of bonds joined the silica to the hafnia in 3 of 16 cells. The shift of such a cell is that of two separate faces with the oxide between them, and not of a bonded gate stack.", "check_against_measurements": "This method missed its check: for six elements, differences between mean shifts were 0.32 V off, where 0.25 was allowed and predicting no change gives 0.44. That supports a large change's direction, and not its size. The other quantities are unchecked. No measured shift was compared for Lu. No measured shift was compared for P.", "limits": "There is no silicon channel, gate metal or fixed charge, and the layer was put at the interface by hand. The potentials have no explicit long-range electrostatics. PET-MAD's energies favour large dipoles more than r²SCAN's do, so it probably exaggerates differences between layers. The slab's free faces can set its gap. The melt's height is fixed by an assumed volume for each oxide, which the added thickness mostly repeats.", "note": "This is one small glass. Its step scatters from glass to glass by 0.6 to 1.2 V, depending on the layer, so only the mean of many is a prediction. A state's shares are as the DFT code divides it among the atoms, and another division would give other shares.", "zero_of_the_shifts": "The blank only adds HfO₂ to HfO₂, which should shift nothing, yet its vacuum step lies 0.26 ± 0.05 V from that of the stack with no layer, for an unknown cause. So the zero of these shifts is unsure by about that much, and those from the blank were mostly more negative than the measured ones.", "threshold_shift_of_all_cells_V": {"mean": -0.295, "standard_error": 0.094, "cells": 126, "mean_from_the_stack_with_no_layer": -0.034}, "r2SCAN": {"vacuum_step_hafnia_less_silica_eV": 0.541, "slab_gap_eV": 3.586, "highest_filled_state_shares": {"Si": 0.0, "O": 0.96, "Hf": 0.04, "P": 0.0, "Lu": 0.0}, "lowest_empty_state_shares": {"Si": 0.25, "O": 0.65, "Hf": 0.08, "P": 0.0, "Lu": 0.02}, "threshold_shift_V": -1.789, "largest_force_left_eV_per_angstrom": 0.058, "dopants": {"Lu": {"effective_coordination_number": 5.73, "oxygen_bond_angstrom": 2.211, "share_of_its_oxygens_on_Si": 0.35, "share_of_its_oxygens_on_Hf": 0.45}, "P": {"effective_coordination_number": 3.95, "oxygen_bond_angstrom": 1.538, "share_of_its_oxygens_on_Si": 0.06, "share_of_its_oxygens_on_Hf": 0.69}}, "Si_O_Si_bridges": 44, "oxygens_on_one_Si": 8, "O_O_bonds": 0}, "structure_from_the_learned_potentials": {"cell_angstrom": [10.5, 10.5, 30.0], "elements": "Si O O O O O O Si O Si O O Si O Si Si O O O O O O O Si O Si Si Si O Si O O Si O Si O O O Si Si O O O O O O Si Si O O O O O O Si Si O O O O O Si Si O O O O Si O Si O Si Hf O O Hf O O Hf Hf Hf O O Hf O O Hf O O O O O O Hf Hf O O Hf O O O O O O O O Hf O O Hf O O Hf Hf O O Hf O O O O O O Hf O Hf O O O Hf O O O Hf Hf Hf Hf O O O O O Hf Hf O P O O O O O O P Lu O O O O P Lu O O Lu O Lu P O O", "tags": "111010101010111010011001010101100011111010010110000111001101001101000001211112221112221121212212111211121112221221221211222121111212212121212222111111111111111111111111", "positions_angstrom": [[8.555, 3.79, 11.885], [10.262, 9.041, 12.109], [8.102, 7.135, 17.531], [4.388, 4.452, 6.23], [5.663, 9.446, 19.147], [7.135, 4.186, 6.163], [9.227, 0.411, 13.739], [8.097, 5.47, 6.538], [6.484, 1.452, 9.95], [2.338, 1.19, 5.974], [3.891, 0.215, 11.484], [5.652, 2.505, 7.607], [5.655, 7.578, 9.782], [7.007, 6.702, 9.985], [8.215, 4.261, 14.857], [0.326, 8.301, 8.599], [7.374, 2.893, 14.978], [5.387, 7.601, 8.208], [7.51, 8.94, 7.141], [6.395, 0.198, 12.224], [0.31, 6.61, 11.662], [2.685, 3.723, 7.942], [7.8, 0.941, 7.732], [0.82, 2.428, 11.259], [9.202, 10.196, 5.586], [7.363, 1.099, 11.235], [0.176, 9.542, 5.917], [1.324, 6.527, 12.951], [9.549, 5.746, 5.838], [3.723, 1.824, 11.27], [2.36, 2.671, 11.841], [5.148, 8.707, 5.946], [6.307, 1.23, 8.379], [0.181, 9.492, 7.531], [9.804, 0.063, 12.29], [4.683, 5.839, 13.035], [9.555, 8.066, 9.65], [4.445, 6.962, 10.657], [7.349, 5.284, 9.281], [5.132, 10.328, 6.202], [8.468, 4.614, 13.285], [1.743, 5.409, 6.002], [5.978, 4.854, 8.444], [1.702, 5.058, 13.382], [0.517, 6.892, 7.809], [3.537, 1.987, 9.664], [4.183, 7.136, 12.273], [0.481, 6.482, 6.235], [0.49, 7.967, 5.449], [2.345, 2.781, 5.517], [3.814, 0.568, 5.657], [5.803, 9.12, 10.314], [1.359, 8.48, 9.876], [10.116, 3.418, 11.664], [2.765, 4.144, 6.372], [6.256, 7.944, 6.877], [7.905, 4.388, 10.534], [4.719, 3.864, 19.815], [8.501, 5.274, 8.114], [4.818, 2.593, 12.157], [6.557, 0.323, 5.539], [7.849, 10.387, 6.47], [5.159, 9.73, 11.671], [8.736, 0.331, 11.051], [1.267, 0.123, 5.345], [0.971, 2.477, 9.649], [5.297, 0.058, 7.828], [2.272, 2.344, 8.688], [1.971, 1.234, 7.558], [5.749, 4.013, 7.053], [7.004, 6.656, 6.258], [0.113, 8.033, 10.911], [9.912, 2.136, 24.22], [4.32, 3.208, 14.918], [7.177, 3.744, 21.007], [1.208, 5.471, 20.1], [9.552, 4.13, 15.847], [3.514, 3.885, 24.647], [2.071, 7.384, 23.125], [4.662, 5.633, 24.213], [0.768, 2.283, 20.529], [1.346, 1.702, 18.555], [10.065, 4.304, 20.66], [9.91, 5.635, 24.229], [5.912, 5.634, 22.628], [5.954, 0.383, 24.594], [8.867, 0.103, 15.726], [6.556, 1.899, 18.822], [8.762, 7.386, 24.655], [1.615, 0.514, 21.007], [8.765, 0.392, 24.655], [4.318, 0.809, 20.207], [8.763, 3.884, 24.65], [4.66, 9.131, 24.219], [8.162, 0.726, 19.264], [0.661, 9.129, 22.643], [2.606, 7.411, 12.504], [6.273, 6.394, 17.133], [7.293, 5.304, 15.705], [0.705, 3.887, 24.593], [7.778, 7.116, 20.678], [1.598, 7.261, 20.92], [8.041, 4.613, 18.344], [3.189, 9.132, 22.831], [9.562, 2.129, 19.395], [9.975, 6.596, 19.227], [10.32, 2.559, 17.487], [8.441, 2.137, 22.831], [0.705, 0.385, 24.593], [7.327, 7.386, 23.122], [6.957, 0.019, 15.236], [3.513, 7.383, 24.646], [9.912, 9.135, 24.23], [8.33, 5.14, 20.312], [8.44, 9.138, 22.844], [3.186, 5.634, 22.83], [5.713, 2.232, 20.605], [0.668, 2.134, 22.638], [4.988, 4.63, 17.437], [7.178, 0.717, 20.97], [0.66, 5.638, 22.641], [3.192, 2.132, 22.836], [5.954, 3.89, 24.594], [8.605, 8.148, 19.238], [3.514, 0.382, 24.65], [1.16, 9.163, 20.401], [2.666, 1.809, 16.261], [0.969, 9.292, 18.446], [2.026, 3.779, 20.909], [7.328, 0.387, 23.127], [0.204, 0.948, 16.281], [8.439, 5.637, 22.84], [5.953, 7.38, 24.589], [9.616, 5.673, 17.313], [7.325, 3.887, 23.121], [1.799, 0.079, 17.247], [4.66, 2.134, 24.226], [3.249, 9.049, 20.029], [5.914, 2.14, 22.643], [0.461, 4.426, 18.146], [0.704, 7.386, 24.603], [5.914, 9.13, 22.636], [2.076, 3.883, 23.121], [2.077, 0.383, 23.122], [7.95, 9.746, 17.847], [4.26, 9.982, 19.426], [5.469, 6.245, 19.088], [5.218, 1.652, 16.544], [0.614, 7.403, 14.146], [9.507, 9.686, 20.106], [3.023, 5.496, 18.971], [3.757, 10.296, 17.934], [4.481, 5.062, 18.902], [6.719, 3.131, 17.145], [7.65, 2.419, 12.156], [0.563, 0.979, 11.881], [5.443, 7.903, 16.42], [4.194, 0.758, 14.53], [4.0, 1.85, 15.594], [3.571, 4.142, 13.21], [9.7, 8.774, 15.634], [1.698, 9.034, 15.78], [5.798, 9.866, 16.95], [0.524, 6.888, 16.524], [6.139, 1.543, 13.941], [0.556, 8.061, 15.541], [8.475, 1.72, 17.119], [4.911, 8.542, 12.712]]}, "structure_after_r2SCAN": {"cell_angstrom": [10.5, 10.5, 30.0], "elements": "Si O O O O O O Si O Si O O Si O Si Si O O O O O O O Si O Si Si Si O Si O O Si O Si O O O Si Si O O O O O O Si Si O O O O O O Si Si O O O O O Si Si O O O O Si O Si O Si Hf O O Hf O O Hf Hf Hf O O Hf O O Hf O O O O O O Hf Hf O O Hf O O O O O O O O Hf O O Hf O O Hf Hf O O Hf O O O O O O Hf O Hf O O O Hf O O O Hf Hf Hf Hf O O O O O Hf Hf O P O O O O O O P Lu O O O O P Lu O O Lu O Lu P O O", "tags": "111010101010111010011001010101100011111010010110000111001101001101000001211112221112221121212212111211121112221221221211222121111212212121212222111111111111111111111111", "positions_angstrom": [[8.507, 3.747, 11.883], [10.18, 9.008, 12.122], [7.599, 7.055, 17.62], [4.388, 4.452, 6.23], [5.413, 9.052, 19.048], [7.135, 4.186, 6.163], [9.092, 0.408, 13.722], [8.097, 5.47, 6.538], [6.46, 1.436, 9.948], [2.338, 1.19, 5.974], [3.831, 0.179, 11.417], [5.652, 2.505, 7.607], [5.625, 7.561, 9.795], [6.982, 6.687, 9.994], [8.086, 4.297, 14.866], [0.326, 8.301, 8.599], [6.946, 3.174, 15.052], [5.387, 7.601, 8.208], [7.51, 8.94, 7.141], [6.304, 0.203, 12.242], [0.222, 6.59, 11.6], [2.685, 3.723, 7.942], [7.8, 0.941, 7.732], [0.758, 2.364, 11.234], [9.202, 10.196, 5.586], [7.297, 1.064, 11.259], [0.176, 9.542, 5.917], [1.215, 6.462, 12.902], [9.549, 5.746, 5.838], [3.674, 1.784, 11.238], [2.299, 2.589, 11.808], [5.148, 8.707, 5.946], [6.307, 1.23, 8.379], [0.181, 9.492, 7.531], [9.71, 0.032, 12.308], [4.619, 5.846, 13.058], [9.524, 8.08, 9.609], [4.404, 6.94, 10.658], [7.346, 5.276, 9.288], [5.132, 10.328, 6.202], [8.409, 4.552, 13.279], [1.743, 5.409, 6.002], [5.978, 4.854, 8.444], [1.584, 4.966, 13.228], [0.517, 6.892, 7.809], [3.539, 1.986, 9.634], [4.099, 7.125, 12.276], [0.481, 6.482, 6.235], [0.49, 7.967, 5.449], [2.345, 2.781, 5.517], [3.814, 0.568, 5.657], [5.78, 9.094, 10.341], [1.323, 8.481, 9.894], [10.054, 3.357, 11.624], [2.765, 4.144, 6.372], [6.256, 7.944, 6.877], [7.872, 4.358, 10.527], [4.775, 3.528, 19.166], [8.501, 5.274, 8.114], [4.768, 2.597, 12.074], [6.557, 0.323, 5.539], [7.849, 10.387, 6.47], [5.101, 9.714, 11.681], [8.655, 0.286, 11.047], [1.267, 0.123, 5.345], [0.952, 2.448, 9.625], [5.297, 0.058, 7.828], [2.272, 2.344, 8.688], [1.971, 1.234, 7.558], [5.749, 4.013, 7.053], [7.004, 6.656, 6.258], [0.045, 8.036, 10.902], [9.596, 1.79, 24.113], [3.986, 3.085, 14.771], [6.901, 3.396, 20.868], [0.936, 5.139, 19.948], [9.378, 3.98, 15.837], [3.199, 3.539, 24.54], [1.756, 7.037, 23.018], [4.347, 5.287, 24.106], [0.568, 1.973, 20.428], [1.182, 1.673, 18.434], [9.807, 4.023, 20.55], [9.595, 5.289, 24.122], [5.596, 5.288, 22.521], [5.638, 0.037, 24.488], [8.637, -0.004, 15.729], [6.219, 1.354, 18.642], [8.447, 7.04, 24.549], [1.326, 0.169, 20.876], [8.45, 0.046, 24.548], [4.106, 0.408, 20.214], [8.448, 3.538, 24.544], [4.345, 8.784, 24.112], [8.005, 0.491, 19.13], [0.346, 8.782, 22.537], [2.512, 7.354, 12.488], [5.923, 6.398, 16.8], [7.526, 5.627, 15.617], [0.39, 3.541, 24.486], [7.285, 6.769, 20.779], [1.285, 6.925, 20.761], [7.759, 4.394, 18.299], [2.874, 8.786, 22.724], [9.376, 1.878, 19.308], [9.413, 6.447, 19.26], [10.045, 2.521, 17.412], [8.126, 1.79, 22.724], [0.39, 0.039, 24.486], [7.012, 7.039, 23.015], [6.752, 0.123, 15.178], [3.198, 7.037, 24.539], [9.597, 8.788, 24.124], [8.066, 4.878, 20.31], [8.125, 8.791, 22.737], [2.87, 5.288, 22.723], [5.493, 1.87, 20.474], [0.353, 1.788, 22.531], [4.691, 4.621, 16.98], [6.941, 0.431, 20.824], [0.344, 5.292, 22.535], [2.877, 1.786, 22.73], [5.639, 3.544, 24.487], [7.931, 7.926, 19.376], [3.199, 0.035, 24.543], [0.817, 8.83, 20.282], [2.342, 1.552, 15.959], [0.692, 9.231, 18.375], [1.792, 3.494, 20.801], [7.013, 0.04, 23.02], [-0.082, 0.837, 16.301], [8.124, 5.29, 22.734], [5.638, 7.034, 24.482], [9.168, 5.646, 17.288], [7.01, 3.54, 23.015], [1.568, -0.013, 17.213], [4.345, 1.787, 24.119], [2.96, 8.692, 19.89], [5.599, 1.794, 22.536], [0.137, 4.416, 18.083], [0.389, 7.04, 24.496], [5.599, 8.783, 22.53], [1.761, 3.537, 23.014], [1.762, 0.036, 23.016], [7.732, 9.656, 17.629], [4.01, 9.622, 19.361], [5.161, 6.078, 18.769], [4.848, 1.568, 16.43], [0.486, 7.217, 14.146], [9.141, 9.366, 19.992], [2.802, 5.101, 18.787], [3.532, 10.103, 17.902], [4.264, 4.842, 18.521], [6.35, 2.964, 17.294], [7.583, 2.394, 12.162], [0.481, 0.921, 11.854], [5.197, 7.989, 16.181], [4.056, 0.671, 14.304], [3.706, 1.695, 15.383], [3.472, 4.135, 13.091], [9.418, 8.663, 15.397], [1.402, 8.934, 15.748], [5.59, 9.913, 16.905], [0.125, 6.848, 16.536], [5.987, 1.651, 13.928], [0.273, 7.954, 15.491], [8.204, 1.7, 17.056], [4.814, 8.531, 12.708]]}, "run_times": ["melt and quench of 2 cells with the learned potential PET-MAD, 64 runs (168 atoms): 2,691 to 5,800 s each on 4 vCPUs (AMD EPYC, Intel Xeon).", "r²SCAN relaxation, 128 runs (168 atoms): 142 to 1,393 s each on 16 vCPUs (AMD EPYC, Intel Xeon).", "HSE06 single point, 4 runs (168 atoms): 432 to 876 s each on 16 vCPUs (AMD EPYC, Intel Xeon)."]}